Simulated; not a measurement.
{"formula": "BaPd2Zn3", "space_group": "Cmcm", "property": "Bader charges", "method": {"name": "r²SCAN, with Bader's analysis of the density", "program": "our DFT code", "known_error": "In our tests on over 100 crystals, our DFT code's and VASP's mean charges of an element differed by 0.01 e in the median, and by about 0.3 e at most, in perchlorates, where our DFT code's match a calculation with all the electrons."}, "notes": ["Sites are numbered by element in the order of the structure's list, and are given only where an element's atoms differ by 0.05 e or more.", "A Bader charge is not an oxidation state: in a salt it's usually smaller, and in an alloy it also counts how the atoms share the space.", "Our own script averages the atoms' charges, and gives any maximum of the density on a bond between two like atoms of a non-metal or metalloid to those atoms.", "Electrons between the atoms, as in an electride, count as an atom's unless the density has a maximum there."], "structure": {"cell": {"a": 10.49, "b": 8.076, "c": 5.646}, "sites": [["Ba", "4c", 0, 0.1656, 0.25], ["Pd", "8e", 0.3006, 0, 0], ["Zn", "4c", 0, 0.5788, 0.25], ["Zn", "8g", 0.1943, 0.7741, 0.25]], "relaxed_in": "r²SCAN", "starting_structure": "a calculated one from the Open Quantum Materials Database"}, "values": {"mean_charges_e": {"Ba": 1.22, "Pd": -0.71, "Zn": 0.07}, "charges_of_unlike_sites_e": {"Zn1": 0.11, "Zn2": 0.05}, "mean_basin_volumes_Å3": {"Ba": 27.1, "Pd": 21.1, "Zn": 16.8}}, "ground_state": {"method": "r²SCAN", "program": "our DFT code", "energy_above_hull_meV_per_atom": 0, "magnetic_order": "none"}, "run_times": {"this_property": ["Our DFT code, r²SCAN single point with Bader charges (12 atoms, 360 k-points): 56 s on 4 vCPUs (AMD EPYC)."]}}